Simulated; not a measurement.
{"series": "Selective deposition: each precursor, with no inhibitor, on two surfaces. The first is bare Rh(111), and the second is amorphous SiO₂ with 4.1 OH per nm²", "what_changes": "the precursor", "about": "These values are gathered from the members' own records, and the series may have further members that aren't given here. A pair of members is compared in the methods that have both. The methods disagree on it if two put it in opposite orders, each by more than any stated margin, and it's otherwise too close to tell if one is within that margin. Signs are counted likewise. A percentage is null where the mean size is within the margin. Agreement between methods doesn't show that they're right.", "quantities": [{"quantity": "log₁₀ of the precursor's uptake on the first surface over that on the second, at 250 °C", "methods_and_checks": ["Plane-wave PAW DFT, on periodic slabs. Learned potentials quenched any glass and proposed the poses and paths, and r²SCAN+rVV10 refined the lowest, so it gives the structures, bond lengths and charges. The other functionals' energies are single points on those structures, with hybrids only where the slab has a gap. A lower pose or path may exist, and only a few sorts of first reaction were searched. Rates are by transition-state theory, with the precursor at 10 Pa, and some vibrations only estimated. They can't exceed the collisions, so methods that reach that limit agree whatever their barriers. The precursor's uptake is how often an empty site gains it for at least a second. Where the bound molecule stays that long, every collision is assumed to count, less any that a calculated saddle before that state turns back. Otherwise it's the collisions times the chance of its likeliest reaction that leaves its central atom there. It has a range where a product can fall back or carry that atom off, or where the whole molecule, if it ignored its neighbours, would fill most sites but leaves within a second, as the further step that uses that state up takes a second or no time. Where r²SCAN+rVV10 has a by-product leave within that second, its calculated exit is the further step, and gives no range. A method that gives a member such a range has no value for it, so the tallies leave it out, and can overstate the agreement. An H that splits off on a metal is assumed not to return. rev-vdW-DF2 and optB88-vdW are close kin, so their agreement shows little. A star marks what is bound to the surface, and ·H a molecule or ligand that has taken up a hydrogen. This method's transition states missed our check against measurements: r²SCAN+rVV10 put 18 of 19, mostly of small molecules on silicon and metals, lower against the gas than experiments do, and was off by 0.38 eV on average (76% of their mean size, or 3.7 decades in a rate at 250 °C), and rev-vdW-DF2 by 0.30 eV (59%). A second check judged r²SCAN+rVV10's mean errors by pass marks that we fixed beforehand. Its measurements are mostly of small molecules, and its desorptions mostly of weakly bound ones, near 200 K. The 55 free-energy barriers to desorption from metals were 22% off, mostly too high, which passes, but is no better than guessing one value for all (rev-vdW-DF2 was 30% off, mostly too low, and misses). Without Au and Ag r²SCAN+rVV10's error is 32%, which would miss. The 31 on bare oxides and graphite were 18% off, which passes (rev-vdW-DF2 was 29% off, and misses). The 20 prefactors of desorption were 1.5 decades off, mostly too high, which only just passes, but is no better than guessing one value for all. The 16 free-energy barriers to a first reaction on metals were 26% off, mostly too low, which misses (rev-vdW-DF2 was 26% off, mostly too low, and misses). The 14 free-energy barriers to a layer's decomposition on metals were 51% off, mostly too high, which misses, and is no better than guessing one value for all (rev-vdW-DF2 was 50% off, and misses). The worst was four times too high, in a perfect layer that left its fragments no free site, and 3 more layers gave no value. The 10 chances that a precursor reacts at a collision were 4.2 decades off, too high in 8, which misses, and is no better than guessing one value for all (rev-vdW-DF2 was 4.0 decades off, too high in 8, and misses). About half of those references are our estimates from the dose that saturates a face, whereas the calculation is for its best site. The 12 chances that H₂ or CH₄ reacts at a collision with a metal were 1.6 decades off, too high in 12, which passes (rev-vdW-DF2 was 1.0 decades off, too high in 10, and passes). The 43 full layers' densities were 27% off, which misses. On metals the outcome was right for 42 of 43 molecules that react on heating, and 18 of 27 that leave whole, which misses. Another 5 of its slowest cases hadn't ended. No rate was checked for a precursor of Mo, Ru or Hf, on a native oxide, or for any precursor on a layer. Such calculations failed our test of whether they predict a measured selectivity. A kinetic rule, which we fixed beforehand, turned their energies into a call of growth on one surface, on the other, or with no selectivity. It was right for 22 of 50 published cases (44%), where always saying “no selectivity” is right for 25. Of the 25 selective cases it got 6 and had 3 backwards, and it called 9 of the other 25 selective. Where all the functionals agreed it was right for 19 of 38. On 24 further cases it got 11, as does that same guess. This tests the slabs, the energies and that rule together, and says nothing of any one energy's accuracy. The simpler comparisons of rates that are given here weren't tested themselves, and neither they nor the methods' agreement should be read as a forecast of whether or where a film grows. Each surface is one small, ideal patch, which is taken to stay as it is. A rate is that of the most reactive site that was found, however scarce, so a face with few such sites can seem as reactive as one with many. Steps, grain boundaries, dirt, later reactions, the precursor's decomposition in the gas and the growth of nuclei are left out, so a ratio of first steps' rates isn't a film's selectivity."], "members": [{"member": "HfCl₄ [hafnium tetrachloride]", "note": "By r²SCAN+rVV10, on Rh(111) the precursor binds by 2.7 eV and stays, and is assumed to be taken up at every collision, which is an upper limit, as any barrier on its way in is left out. On SiO₂ the precursor is taken up by reacting (O–H* + HfCl₄ → O–HfCl₃* + HCl), at about 10^4 s⁻¹. Its calculated uptake is within tenfold on the two by all 3 methods. It's over 1 s⁻¹ on both by all 3 methods.", "r²SCAN+rVV10": 0.0, "rev-vdW-DF2": 0.4, "optB88-vdW": 0.0}, {"member": "Mo(CO)₆ [hexacarbonylmolybdenum]", "note": "By r²SCAN+rVV10, on Rh(111) the precursor binds by 3.6 eV and stays, and is assumed to be taken up at every collision, which is an upper limit, as any barrier on its way in is left out. On SiO₂ the precursor is taken up by reacting (Mo(CO)₆ → Mo(CO)₅* + CO), at about 10^-5 s⁻¹. Its calculated uptake is at least tenfold faster on Rh(111) by all 3 methods. Its binding on Rh(111) has these doubts. The search for poses also met a reacted state (Mo(CO)₆ → MoC₄O₄* + CO* + CO*) at about -5.4 eV in r²SCAN+rVV10, below the bound molecule and every product on the surface that is given. No path to it is given, so the molecule may be held more firmly than these values and rates suggest.", "r²SCAN+rVV10": 8.8, "rev-vdW-DF2": 10.3, "optB88-vdW": 6.6}, {"member": "MoCl₅ [molybdenum pentachloride]", "note": "By r²SCAN+rVV10, on Rh(111) the precursor binds by 5.1 eV and stays, and is assumed to be taken up at every collision, which is an upper limit, as any barrier on its way in is left out. On SiO₂ the precursor is taken up by reacting (O–H* + MoCl₅ → O–MoCl₄* + HCl), at about 10^3 s⁻¹. Its calculated uptake is at least tenfold faster on Rh(111) by r²SCAN+rVV10 and rev-vdW-DF2, but within tenfold on the two by optB88-vdW. It's over 1 s⁻¹ on both by all 3 methods. Its reaction on SiO₂ has these doubts. Another proposed path, which might be lower, came to nothing in DFT.", "r²SCAN+rVV10": 1.0, "rev-vdW-DF2": 2.0, "optB88-vdW": 0.0}, {"member": "MoOCl₄ [tetrachlorooxomolybdenum]", "note": "By r²SCAN+rVV10, on Rh(111) the precursor binds by 4.1 eV and stays, and is assumed to be taken up at every collision, which is an upper limit, as any barrier on its way in is left out. On SiO₂ the precursor is taken up by reacting (O–H* + MoOCl₄ → O–MoOCl₃* + HCl), at about 10^1 s⁻¹. On SiO₂ that reaction may have an easier way than the one that is given, so the rate may be too low. Its calculated uptake is at least tenfold faster on Rh(111) by all 3 methods. It's over 1 s⁻¹ on both by all 3 methods. Its binding on Rh(111) has these doubts. The search for poses also met a reacted state (MoOCl₄ → MoOCl₂* + Cl* + Cl*) at about -4.8 eV in r²SCAN+rVV10, below the bound molecule and every product on the surface that is given. No path to it is given, so the molecule may be held more firmly than these values and rates suggest. Its reaction on SiO₂ has these doubts. Its top is that of an earlier step, on the one way that DFT traced back from its path's start, and another way might be lower.", "r²SCAN+rVV10": 2.7, "rev-vdW-DF2": 3.6, "optB88-vdW": 2.4}, {"member": "Ru(tmm)(CO)₃ [tricarbonyl(trimethylenemethane)ruthenium]", "note": "By r²SCAN+rVV10, on Rh(111) the precursor binds by 3.4 eV and stays, and is assumed to be taken up at every collision, which is an upper limit, as any barrier on its way in is left out. On SiO₂ the precursor is taken up by reacting (O–H* + Ru(tmm)(CO)₃ → O–Ru(CO)₃(tmm·H)*), at about 10^-4 s⁻¹. Its calculated uptake is at least tenfold faster on Rh(111) by all 3 methods. Its binding on Rh(111) has these doubts. One of its paths starts from a minimum at about -3.8 eV in r²SCAN+rVV10, which lies below the bound molecule but wasn't counted as whole. A molecule that settles there is held more firmly, and may face higher barriers, than is given. No result was reached for scission of its Ru–CO bond, which might be fast. Its reaction on SiO₂ has these doubts. Its reaction energy is that of a lower form of the product, to which no way was calculated.", "r²SCAN+rVV10": 8.0}, {"member": "RuO₄ [ruthenium tetroxide]", "note": "By r²SCAN+rVV10, on Rh(111) the precursor binds by 3.5 eV and stays, and is assumed to be taken up at every collision, which is an upper limit, as any barrier on its way in is left out. On Rh(111) its bound state already has a bond far longer than in the gas, and so is partly reacted. On SiO₂ the precursor is taken up by reacting (O–H* + RuO₄ → O–RuO₃(OH)*), at under 10^-10 s⁻¹, or at about 10^-6 s⁻¹ if that product, which can fall back, is used up at once. Its calculated uptake is at least tenfold faster on Rh(111) by all 3 methods. Its binding on Rh(111) has these doubts. The bound molecule has a bond far longer than in the gas (Ru–O, by 21%), so it's only loosely called whole."}], "agreement": {"margin": 1.0, "all methods": {"on_each_member's_sign": {"agree": 2, "disagree": 0, "too_close_to_tell": 2}, "on_each_pair's_order": {"agree": 5, "disagree": 0, "too_close_to_tell": 1}}, "rev-vdW-DF2 against r²SCAN+rVV10": {"on_each_member's_sign": {"agree": 2, "disagree": 0, "too_close_to_tell": 2}, "on_each_pair's_order": {"agree": 5, "disagree": 0, "too_close_to_tell": 1}, "mean_difference": 0.95, "mean_absolute_difference_as_percent_of_the_mean_size": 30.4, "mean_absolute_difference_in_changes_between_members_as_percent_of_their_mean_size": 12.1}, "optB88-vdW against r²SCAN+rVV10": {"on_each_member's_sign": {"agree": 2, "disagree": 0, "too_close_to_tell": 2}, "on_each_pair's_order": {"agree": 5, "disagree": 0, "too_close_to_tell": 1}, "mean_difference": -0.875, "mean_absolute_difference_as_percent_of_the_mean_size": 28.0, "mean_absolute_difference_in_changes_between_members_as_percent_of_their_mean_size": 26.0}}}, {"quantity": "the precursor's binding energy on the first clean surface less that on the second, in eV, which is negative where the first binds it more strongly", "methods_and_checks": ["Plane-wave PAW DFT, on periodic slabs. Learned potentials quenched any glass and proposed the poses and paths, and r²SCAN+rVV10 refined the lowest, so it gives the structures, bond lengths and charges. The other functionals' energies are single points on those structures, with hybrids only where the slab has a gap. A lower pose or path may exist, and only a few sorts of first reaction were searched. This method's transition states missed our check against measurements: r²SCAN+rVV10 put 18 of 19, mostly of small molecules on silicon and metals, lower against the gas than experiments do, and was off by 0.38 eV on average (76% of their mean size, or 3.7 decades in a rate at 250 °C), and rev-vdW-DF2 by 0.30 eV (59%). A second check judged r²SCAN+rVV10's mean errors by pass marks that we fixed beforehand. Its measurements are mostly of small molecules, and its desorptions mostly of weakly bound ones, near 200 K. The 55 free-energy barriers to desorption from metals were 22% off, mostly too high, which passes, but is no better than guessing one value for all (rev-vdW-DF2 was 30% off, mostly too low, and misses). Without Au and Ag r²SCAN+rVV10's error is 32%, which would miss. The 31 on bare oxides and graphite were 18% off, which passes (rev-vdW-DF2 was 29% off, and misses). The 20 prefactors of desorption were 1.5 decades off, mostly too high, which only just passes, but is no better than guessing one value for all. The 16 free-energy barriers to a first reaction on metals were 26% off, mostly too low, which misses (rev-vdW-DF2 was 26% off, mostly too low, and misses). The 14 free-energy barriers to a layer's decomposition on metals were 51% off, mostly too high, which misses, and is no better than guessing one value for all (rev-vdW-DF2 was 50% off, and misses). The worst was four times too high, in a perfect layer that left its fragments no free site, and 3 more layers gave no value. The 10 chances that a precursor reacts at a collision were 4.2 decades off, too high in 8, which misses, and is no better than guessing one value for all (rev-vdW-DF2 was 4.0 decades off, too high in 8, and misses). About half of those references are our estimates from the dose that saturates a face, whereas the calculation is for its best site. The 12 chances that H₂ or CH₄ reacts at a collision with a metal were 1.6 decades off, too high in 12, which passes (rev-vdW-DF2 was 1.0 decades off, too high in 10, and passes). The 43 full layers' densities were 27% off, which misses. On metals the outcome was right for 42 of 43 molecules that react on heating, and 18 of 27 that leave whole, which misses. Another 5 of its slowest cases hadn't ended. No rate was checked for a precursor of Mo, Ru or Hf, on a native oxide, or for any precursor on a layer. These are calculated steps on ideal slabs, and no forecast of whether or where a film grows, even where the methods agree. A rule that we built on such steps called 22 of 50 published cases of selective deposition rightly (44%), where always saying “no selectivity” gets 25."], "members": [{"member": "HfCl₄ [hafnium tetrachloride]", "r²SCAN+rVV10": -1.35, "rev-vdW-DF2": -1.09, "optB88-vdW": -0.86}, {"member": "Mo(CO)₆ [hexacarbonylmolybdenum]", "note": "Its binding on Rh(111) has these doubts. The search for poses also met a reacted state (Mo(CO)₆ → MoC₄O₄* + CO* + CO*) at about -5.4 eV in r²SCAN+rVV10, below the bound molecule and every product on the surface that is given. No path to it is given, so the molecule may be held more firmly than these values and rates suggest.", "r²SCAN+rVV10": -2.86, "rev-vdW-DF2": -2.29, "optB88-vdW": -1.87}, {"member": "MoCl₅ [molybdenum pentachloride]", "r²SCAN+rVV10": -4.02, "rev-vdW-DF2": -3.42, "optB88-vdW": -3.05}, {"member": "MoOCl₄ [tetrachlorooxomolybdenum]", "note": "Its binding on Rh(111) has these doubts. The search for poses also met a reacted state (MoOCl₄ → MoOCl₂* + Cl* + Cl*) at about -4.8 eV in r²SCAN+rVV10, below the bound molecule and every product on the surface that is given. No path to it is given, so the molecule may be held more firmly than these values and rates suggest.", "r²SCAN+rVV10": -3.11, "rev-vdW-DF2": -2.5, "optB88-vdW": -2.27}, {"member": "Ru(tmm)(CO)₃ [tricarbonyl(trimethylenemethane)ruthenium]", "note": "Its binding on Rh(111) has these doubts. One of its paths starts from a minimum at about -3.8 eV in r²SCAN+rVV10, which lies below the bound molecule but wasn't counted as whole. A molecule that settles there is held more firmly, and may face higher barriers, than is given. No result was reached for scission of its Ru–CO bond, which might be fast.", "r²SCAN+rVV10": -2.56, "rev-vdW-DF2": -2.13, "optB88-vdW": -1.74}, {"member": "RuO₄ [ruthenium tetroxide]", "note": "Its binding on Rh(111) has these doubts. The bound molecule has a bond far longer than in the gas (Ru–O, by 21%), so it's only loosely called whole.", "r²SCAN+rVV10": -2.88, "rev-vdW-DF2": -2.29, "optB88-vdW": -2.09}], "agreement": {"margin": 0.05, "all methods": {"on_each_member's_sign": {"agree": 6, "disagree": 0}, "on_each_pair's_order": {"agree": 14, "disagree": 0, "too_close_to_tell": 1}}, "rev-vdW-DF2 against r²SCAN+rVV10": {"on_each_member's_sign": {"agree": 6, "disagree": 0}, "on_each_pair's_order": {"agree": 14, "disagree": 0, "too_close_to_tell": 1}, "mean_difference": 0.51, "mean_absolute_difference_as_percent_of_the_mean_size": 18.2, "mean_absolute_difference_in_changes_between_members_as_percent_of_their_mean_size": 15.2}, "optB88-vdW against r²SCAN+rVV10": {"on_each_member's_sign": {"agree": 6, "disagree": 0}, "on_each_pair's_order": {"agree": 14, "disagree": 0, "too_close_to_tell": 1}, "mean_difference": 0.817, "mean_absolute_difference_as_percent_of_the_mean_size": 29.2, "mean_absolute_difference_in_changes_between_members_as_percent_of_their_mean_size": 20.4}}}]}